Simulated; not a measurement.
{"formula": "GaAlN2", "space_group": "I-42d", "property": "point defect", "of": {"defect": "N vacancy"}, "method": {"name": "DD-RSH-CAM supercell at one k-point, with the atoms held where r²SCAN left them after a search in PBEsol, and corrected for its size", "program": "VASP 6.6.1, with our DFT code for the band gap and the permittivities, and pydefect 0.10.1 for the correction", "known_error": "Seven anion vacancies' levels were 0.2 eV from measured ones on average."}, "notes": ["The remaining notes are on the crystal's structure and ground state.", "The gap in r²SCAN is typically 20 to 30% too narrow, by our tests."], "caution": "Some of these results are doubtful; see the notes after them.", "structure": {"cell": {"a": 4.432, "c": 8.871}, "sites": [["Ga", "4a", 0, 0, 0], ["Al", "4b", 0, 0, 0.5], ["N", "8d", 0.2626, 0.25, 0.125]], "relaxed_in": "r²SCAN", "starting_structure": "a calculated one from the Alexandria database"}, "values": {"host_band_gap_eV": 4.87, "stable_charges": [3, 2, 1, 0, -1], "transition_levels": [{"charges": "+3/+2", "above_valence_band_eV": 0.99, "below_conduction_band_eV": 3.87}, {"charges": "+2/+1", "above_valence_band_eV": 1.15, "below_conduction_band_eV": 3.72}, {"charges": "+1/0", "above_valence_band_eV": 4.1, "below_conduction_band_eV": 0.77}, {"charges": "0/-1", "above_valence_band_eV": 4.46, "below_conduction_band_eV": 0.41}]}, "ground_state": {"method": "r²SCAN", "program": "our DFT code", "energy_above_hull_meV_per_atom": 14, "magnetic_order": "none"}, "notes_on_the_results": {"notes": ["Charges from +3 to −3 were calculated, in a supercell of 80 atoms whose images lie 9.9 Å apart. There, at one mean-value k-point, away from Γ, VASP relaxed 20 defect structures with PBEsol, and then, with r²SCAN, the best at each charge that the defect held. A relaxation stops, often at its first step in the second functional, once it is predicted to gain under 4 meV more in the first or 8 meV in the second, and that gain is counted. One that runs out of steps may have up to 50 meV left. The size correction (after Kumagai and Oba) uses a static permittivity of 8.9.", "VASP then ran DD-RSH-CAM on six of the defect's structures and on the perfect cell, with the atoms held. Those are the states that were stable in r²SCAN or might become so, and the hybrid hasn't tested any other charge. The valence-band top is the perfect cell's highest level, moved by r²SCAN's step from its k-point to the true top, and the gap of 4.9 eV is DD-RSH-CAM's by our DFT code. DD-RSH-CAM's share of exact exchange falls from 100% at short range to 21% at long range, which is the inverse of the crystal's electronic permittivity, and is half way between at 0.3 Å.", "As the Fermi level rises through the gap, the defect's charge goes from +3 to +2, then +1, then 0, then −1. (+3/+2) lies 0.99 eV above the valence-band top and 3.87 eV below the conduction-band bottom. (+2/+1) lies 1.15 eV above the valence-band top and 3.72 eV below the conduction-band bottom. (+1/0) lies 4.10 eV above the valence-band top and 0.77 eV below the conduction-band bottom. (0/−1) lies 4.46 eV above the valence-band top and 0.41 eV below the conduction-band bottom.", "Counting from the valence-band top, the study from r²SCAN's energies, in HSE06's gap of 4.2 eV, has (+3/+2) at 0.51 eV; (+2/+1) at 0.69 eV; (+1/0) at 3.48 eV; (0/−1) at 3.92 eV. That puts (+3/+2) 3.72 eV, (+2/+1) 3.54 eV, (+1/0) 0.75 eV and (0/−1) 0.31 eV below HSE06's conduction-band bottom.", "At a charge of +3, its 2 nearest Al (at first 1.89 Å away) move about 0.45 Å outwards, and its 2 nearest Ga (at first 1.95 Å away) move about 0.4 Å outwards. At a charge of +2, with one unpaired electron and 46% of the atoms' spin on two Ga and four N, its 2 nearest Al (at first 1.89 Å away) move about 0.25 Å outwards, and its 2 nearest Ga (at first 1.95 Å away) move about 0.2 Å outwards. At a charge of +1, its 2 nearest Al (at first 1.89 Å away) move about 0.1 Å outwards, and its 2 nearest Ga (at first 1.95 Å away) move by under 0.05 Å on average. At a charge of 0, with one unpaired electron and 46% of the atoms' spin on two Ga, its 2 nearest Al (at first 1.89 Å away) move by under 0.05 Å on average, and its 2 nearest Ga (at first 1.95 Å away) move about 0.05 Å inwards. At a charge of −1, its 2 nearest Al (at first 1.89 Å away) move about 0.05 Å inwards, and its 2 nearest Ga (at first 1.95 Å away) move about 0.1 Å inwards.", "The charge +2 is stable by only 0.08 eV, which is within this method's error, so it may not be stable at all.", "The remaining notes are on the crystal's structure and ground state.", "Another structure of this formula, one from the Materials Project in space group P3m1, lies 6 meV per atom below the crystal."]}, "run_times": {"this_property": ["Our DFT code, r²SCAN DFPT permittivity and Born charges with their ground state (8 atoms, 5×5×5 k-mesh, further k-points of its own for the field's response): 15 s on 4 vCPUs (AMD EPYC).", "Our DFT code, RPA@r²SCAN dielectric matrix at one q-point with its ground state (8 atoms, 9 k-points, 782 empty bands, 150 eV screening cutoff): 11 s on 4 vCPUs (AMD EPYC).", "Our DFT code, DD-RSH-CAM single point (8 atoms, 75 k-points): 11 s on 16 vCPUs (AMD EPYC).", "Our DFT code, DD-RSH-CAM's screened stand-in single point with band energies (8 atoms, 75 k-points, bands at 1 k-point): 15 s on 16 vCPUs (AMD EPYC).", "Our DFT code, r²SCAN single point (8 atoms, 5×5×5 k-mesh): 5 s on 4 vCPUs (AMD EPYC).", "Our DFT code, HSE06 single point with band energies (8 atoms, 75 k-points, bands at 1 k-point): 14 s on 16 vCPUs (AMD EPYC).", "Our DFT code, r²SCAN single point with band energies (8 atoms, 245 k-points, bands at 4 k-points): 5 s on 4 vCPUs (AMD EPYC).", "Our DFT code, r²SCAN DFPT Γ-point phonons, permittivity and Born charges with their ground state (8 atoms, 5×5×5 k-mesh, further k-points of its own for the field's response): 22 s on 4 vCPUs (AMD EPYC).", "pydefect, finite-size charge corrections, 28 runs: 2 to 4 s each on 4 vCPUs, summing to 67 s.", "Its runs, timed or not, include those on the perfect crystal, and the semilocal search for the defect's structures."]}}